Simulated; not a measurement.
{"formula": "VF3", "space_group": "I4_1/a", "property": "orbital make-up of the electronic states", "method": {"name": "r²SCAN+U (U = 1 eV on V), with Löwdin's projections of the states", "program": "our DFT code", "known_error": "In our tests on eleven compounds of Cr to Ni, VASP's U, which acts on other orbitals than our DFT code's, gave the d states 1 to 9 points more of the valence edge, in one made the lowest empty state another band's, and moved the d states' centre up by up to 0.4 eV and the anion's p down by up to 0.6 in the five where those were compared, while another choice of orbitals often changes a share by 10 to 60% of itself."}, "notes": ["Our DFT code projects the states on free atoms' orbitals, made orthogonal by Löwdin's method, and our own script averages over energy, so counts and shares are approximate.", "A shell's centre is the mean energy of the middle 80% of its filled states, over all its element's atoms, and its marks are the means around their 10% and 90% points. Its count includes its share of the bonds, so a formally empty shell has one too.", "What a shell has below the lowest energy that is counted, as in the 2s bands of N, O and F, is left out, so its count can be short.", "Energies are from the valence-band top, and states are counted down to −12 eV. A shell may have gaps between its marks, so its centre is a mean and needn't be a level. Weight in a distant band can pull a mark far out, and the centre too.", "The U lowers the filled states of the shell that it acts on and raises the empty ones, so these figures depend on its size.", "The shares of the highest filled and the lowest empty state are means over any states that are degenerate with them. Those within 0.3 eV can differ, since a flatter band nearby can outweigh that state.", "The rest of the states lies in shells that aren't named, such as most elements' outer s, or in no orbital, as between the atoms. Most metals' empty p shells aren't projected on, so their neighbours' counts and shares take in part of that weight.", "The remaining notes are on the crystal's structure and ground state.", "In our tests on five chlorides and bromides, the gap in r²SCAN with a U was up to 1.5 eV too narrow. We have tested no fluoride, whose gap may be several eV too narrow.", "r²SCAN+U can choose the wrong magnetic order, or give one to a crystal that really has none.", "With a U, an order of the d orbitals can distort a crystal far more than it really does."], "caution": "The crystal's structure or ground state is in some doubt; see the notes after the results.", "values": {"filled_shells": {"V 3d": {"electrons_per_atom": 2.9, "centre_eV": -2.64, "lower_mark_eV": -6.7, "upper_mark_eV": -0.3}, "F 2p": {"electrons_per_atom": 5.6, "centre_eV": -5.16, "lower_mark_eV": -6.7, "upper_mark_eV": -4.0}}, "shares_within_0.3_eV_of_the_valence_band_top_percent": {"V 3d": 78, "F 2p": 20, "the rest": 2}, "shares_within_0.3_eV_of_the_conduction_band_bottom_percent": {"V 3d": 89, "F 2p": 10, "the rest": 1}, "shares_of_the_highest_filled_state_percent": {"V 3d": 73, "F 2p": 24, "the rest": 3}, "shares_of_the_lowest_empty_state_percent": {"V 3d": 92, "F 2p": 8, "the rest": 1}, "other_spins_edge_below_the_valence_band_top_eV": 3.81, "other_spins_edge_above_the_conduction_band_bottom_eV": 1.35, "top_and_bottom_have_opposite_spins": false}, "structure": {"origin_choice": 2, "cell": {"a": 7.322, "c": 10.391}, "sites": [["V", "8c", 0, 0, 0], ["F", "8e", 0, 0.25, 0.3107], ["F", "16f", 0.1863, 0.0622, 0.1213]], "relaxed_in": "r²SCAN+U (U = 1 eV on V)", "starting_structure": "a calculated one from the Open Quantum Materials Database"}, "ground_state": {"method": "r²SCAN+U", "program": "our DFT code", "energy_above_hull_meV_per_atom": 15, "magnetic_order": "ferromagnetic"}, "notes_on_the_results": {"notes": ["The remaining notes are on the crystal's structure and ground state.", "The crystal's structure is within 0.1 Å of space group Fd-3m.", "The crystal's relaxation began in space group Fd-3m with 16 atoms in the primitive cell, and didn't keep that symmetry.", "The crystal lies 15 meV per atom above another structure of this formula, one from the Materials Project in space group R-3c.", "The electrons with a U may settle in several states, and this is the lowest that a search found in this cell."]}, "run_times": {"this_property": ["Our DFT code, r²SCAN+U single point with density of states (16 atoms, 5×5×5 k-mesh, 11×11×11 k-mesh for the density of states, spin-polarised): 51 s on 16 vCPUs (AMD EPYC)."]}}